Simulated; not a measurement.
{"formula": "SrRh2", "space_group": "Fd-3m", "property": "magnetic ground state among collinear orders", "method": {"name": "r²SCAN", "program": "dft", "known_error": "On metals with no moment on V to Ni or in an f shell in our tests, it told rightly whether a magnet has a net moment or is an antiferromagnet in 4 of 7, gave moments to 7 of 18 that have no magnetic order, and made weak magnets' moments several times too large."}, "notes": ["The moments are spins alone, and a site's is that within a sphere whose radius is about 0.4 of its atom's shortest bond."], "caution": "Some of these results are doubtful; see the notes after them.", "values": {"magnetic_order": "ferromagnetic", "kind_of_order_is_decided_in_this_method": true, "net_moment_μB_per_formula_unit": 0.52, "magnetisation_T": 0.11, "site_moments_μB": {"Rh": 0.29}, "spin_polarisation_at_fermi_level_percent": -35, "list_of_orders": [{"order": "parallel spins", "energy_meV_per_magnetic_atom": 0}, {"order": "no moments", "energy_meV_per_magnetic_atom": 0.4}]}, "structure": {"origin_choice": 2, "cell": {"a": 7.694}, "sites": [["Sr", "8a", 0.125, 0.125, 0.125], ["Rh", "16d", 0.5, 0.5, 0.5]], "relaxed_in": "r²SCAN", "starting_structure": "a measured one from the Crystallography Open Database"}, "ground_state": {"method": "r²SCAN", "program": "dft", "energy_above_hull_meV_per_atom": 0}, "notes_on_the_results": {"notes": ["By their coarse meshes of k-points, the list's energies can be several meV off.", "The polarisation is averaged over about 0.1 eV, and is negative since it favours the minority spin.", "DFT often gives a metal weak moments that the real one lacks, so this one's may not be real.", "This is the lowest state found from seven collinear starts. The list's distances and energies, per Rh, are from rougher runs with fewer k-points, on the structure relaxed from parallel spins. With the full k-points, and relaxed only where that promised a gain, the best other state lies 8.8 meV per Rh higher."]}}